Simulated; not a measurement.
{"formula": "CdP2", "space_group": "P4_32_12", "property": "lattice thermal conductivity", "of": {"temperature_K": 300}, "method": {"name": "the phonons' Boltzmann equation with three-phonon, four-phonon and isotope scattering, and wave-like tunnelling between branches, on forces from r²SCAN", "program": "The DFT code, phono3py 4.13 and FourPhonon 1.3, with our own scripts for the force constants", "known_error": "In our test of r²SCAN near 300 K on 44 crystals that are bonded in three dimensions, it lay typically 13% above single crystals' measured values and 50% above polycrystals', and one in ten was off by a factor of 2."}, "notes": ["The conductivity is a mean over directions, for the perfect lattice as it is at 0 K, whether or not that survives to this temperature.", "The force constants were fitted to the forces in 58 randomly displaced supercells, with Born charges found by perturbation theory with r²SCAN.", "The strongest bonds set the cubic forces' share, which says little of a loosely held atom.", "The carriers' medians are weighted by the heat that each mode carries, and that of the free path needn't be the product of the other two. These medians follow whichever modes still carry the heat, so more scattering can raise them.", "Branches are counted from the lowest at each wavevector.", "The phonons' mesh has 243 wavevectors, and a listed mode's share of the heat is that of all its equivalent wavevectors together. The modes nearest Γ also stand for the longer waves that the mesh misses, so their shares, and those of the lowest frequencies, depend on the mesh.", "Tunnelling between branches is in the conductivity, and is left out of the shares of the heat and of the medians. Tunnelling isn't calculated again for any figure in grains, with one isotope or without four-phonon scattering.", "The grains' walls are taken to scatter every phonon.", "Wavevectors q are in the reciprocal axes of the conventional cell.", "The remaining notes are on the crystal's structure and ground state.", "The gap in r²SCAN is typically 20 to 30% too narrow, by our tests."], "values": {"conductivity_W_per_m_K": 8.3, "conductivity_by_axis_W_per_m_K": {"a": 8.8, "b": 8.8, "c": 7.3}, "isotopically_pure_conductivity_W_per_m_K": 8.5, "conductivity_in_100_nm_grains_W_per_m_K": 2.6, "lattice_thermal_diffusivity_mm2_per_s": 5.3, "isochoric_heat_capacity_MJ_per_m3_K": 1.56, "heat_carriers": {"median_free_path_nm": 320, "median_speed_km_per_s": 2.3, "median_lifetime_ps": 100, "percent_of_heat_capacity_that_carries_half_the_heat": 0.34}, "frequency_below_which_heat_is_carried_cm-1": {"50%": 32, "90%": 58}, "percent_of_heat_by_frequency_cm-1": {"0 to 20": 17, "20 to 30": 30, "30 to 40": 19, "40 to 50": 18, "50 to 60": 7, "60 to 70": 3, "70 to 80": 1, "80 to 90": 0, "90 to 100": 1, "over 100": 5}, "percent_of_heat_by_branch": {"1": 32, "2": 28, "3": 13, "4": 6, "5": 7, "6": 2, "7 to 72": 12}, "modes_that_carry_the_most_heat": [{"branch": 1, "at": "q = (1/9, 0, 0)", "equivalent_wavevectors": 4, "frequency_cm-1": 18, "speed_km_per_s": 2.6, "lifetime_ps": 420, "percent_of_heat": 8.3}, {"branch": 3, "at": "q = (1/9, 0, 0)", "equivalent_wavevectors": 4, "frequency_cm-1": 32, "speed_km_per_s": 4.3, "lifetime_ps": 110, "percent_of_heat": 6.0}, {"branch": 5, "at": "q = (1/9, 0, 1/3)", "equivalent_wavevectors": 8, "frequency_cm-1": 43, "speed_km_per_s": 4.3, "lifetime_ps": 64, "percent_of_heat": 5.7}, {"branch": 2, "at": "q = (1/9, 0, 0)", "equivalent_wavevectors": 4, "frequency_cm-1": 21, "speed_km_per_s": 2.9, "lifetime_ps": 220, "percent_of_heat": 5.7}, {"branch": 2, "at": "q = (1/9, 0, 1/3)", "equivalent_wavevectors": 8, "frequency_cm-1": 26, "speed_km_per_s": 2.7, "lifetime_ps": 160, "percent_of_heat": 5.7}, {"branch": 1, "at": "q = (1/9, 0, 1/3)", "equivalent_wavevectors": 8, "frequency_cm-1": 21, "speed_km_per_s": 2.2, "lifetime_ps": 220, "percent_of_heat": 5.2}, {"branch": 2, "at": "q = (0, 0, 1/3)", "equivalent_wavevectors": 2, "frequency_cm-1": 15, "speed_km_per_s": 2.6, "lifetime_ps": 580, "percent_of_heat": 4.7}, {"branch": 1, "at": "q = (0, 0, 1/3)", "equivalent_wavevectors": 2, "frequency_cm-1": 15, "speed_km_per_s": 2.6, "lifetime_ps": 530, "percent_of_heat": 4.3}], "heat_capacity_weighted_anharmonic_linewidth_percent_of_frequency": 1.1, "cubic_forces_at_classical_thermal_displacements_percent_of_harmonic": 18, "four_phonon_percent_of_heat_carrying_phonons_scattering": 8, "tunnelling_percent_of_conductivity": 1}, "measured": ["Measured: thermal conductivity 15 W/(m K) (single crystal, 300 K)."], "structure": {"cell": {"a": 5.317, "c": 19.838}, "sites": [["Cd", "8b", 0.1264, 0.3477, 0.2016], ["P", "8b", 0.0202, 0.0231, 0.626], ["P", "8b", 0.1925, 0.7147, 0.4348]], "relaxed_in": "r²SCAN", "starting_structure": "a calculated one from the Materials Project"}, "ground_state": {"method": "r²SCAN", "program": "dft", "energy_above_hull_meV_per_atom": 0, "magnetic_order": "none"}, "notes_on_the_results": {"notes": ["The conductivity would be 9% higher without four-phonon scattering, and 1% lower in the relaxation-time approximation.", "Our own correction for the longest sound waves, which phono3py's mesh samples poorly, gives 22% of the conductivity.", "A separate calculation of its harmonic spectrum, by frozen waves, found no imaginary mode at its own wavevectors."]}, "run_times": {"this_property": ["Drawing of randomly displaced supercells: 2 s on 4 vCPUs (AMD EPYC).", "r²SCAN single point, 62 runs: from 14 s (96 atoms, 4 k-points) to 64 s (120 atoms, 2×2×2 k-mesh) on 16 vCPUs, summing to 26 min.", "r²SCAN DFPT permittivity and Born charges with their ground state (24 atoms, 32 k-points, further k-points of its own for the field's response): 54 s on 16 vCPUs (AMD EPYC).", "phono3py and FourPhonon, phonon Boltzmann transport with three-phonon scattering and randomly sampled four-phonon processes, after a fit of force constants to given forces (24 atoms, 243 three-phonon q-points): 5.4 min on 16 vCPUs (AMD EPYC).", "Together these used 8.6 vCPU-hours."]}}